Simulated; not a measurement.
{"formula": "C2H3N3O5SZn2", "space_group": "Pnma", "property": "spin–orbit splittings at the band edges", "method": {"name": "r²SCAN with spin–orbit coupling", "program": "dft", "known_error": "In our tests on 11 semiconductors with no atom heavier than tellurium, r²SCAN's split-off energies were typically 5% under the measured ones (in Carrier and Wei, arXiv:cond-mat/0403409), while its gaps are usually too narrow, and its spin splittings have had only one test against measurement (Sakano et al., arXiv:1205.3005)."}, "notes": ["The bands, and so the gap, were made self-consistent with spin–orbit coupling, with no atom moved.", "The crystal has an inversion, which with time reversal keeps every level twofold, so no band's spins are split.", "Coordinates of k are in the reciprocal axes of the conventional cell.", "The remaining notes are on the crystal's structure and ground state.", "The gap in r²SCAN+rVV10 is typically 20 to 30% too narrow, by our tests."], "values": {"r²SCAN_gap_without_the_coupling_eV": 5.0, "r²SCAN_gap_with_the_coupling_eV": 5.0, "valence_top_at": "Γ", "conduction_bottom_at": "near k = (0, 0.42, 0)", "valence_spin_splitting_meV": 0, "valence_spin_splitting_coefficient_α_eV_Å": 0, "conduction_spin_splitting_meV": 0, "conduction_spin_splitting_coefficient_α_eV_Å": 0}, "structure": {"cell": {"a": 7.258, "b": 6.784, "c": 13.693}, "sites": [["Zn", "4a", 0, 0, 0], ["Zn", "4c", 0.1847, 0.25, 0.4129], ["C", "8d", 0.1296, 0.0935, 0.2123], ["O", "4c", 0.0263, 0.25, 0.6403], ["O", "4c", 0.3491, 0.25, 0.5275], ["O", "4c", 0.4377, 0.25, 0.0317], ["O", "8d", 0.2468, 0.5734, 0.4138], ["N", "4c", 0.1609, 0.25, 0.2708], ["N", "8d", 0.0824, 0.1492, 0.1237], ["H", "4c", 0.2619, 0.25, 0.5817], ["H", "8d", 0.1382, 0.5575, 0.2361], ["S", "4c", 0.3733, 0.25, 0.9287]], "relaxed_in": "r²SCAN+rVV10", "starting_structure": "a measured one from the Crystallography Open Database"}, "ground_state": {"method": "r²SCAN+rVV10", "program": "dft", "energy_above_hull_meV_per_atom": 164, "magnetic_order": "none"}, "notes_on_the_results": {"notes": ["Without the coupling, neither edge is a threefold level that lies clear of the other bands, so no split-off energy is given."]}, "run_times": {"this_property": ["r²SCAN single point, 2 runs (64 atoms): 10 s (18 k-points) and 17 s (64 k-points) on 16 vCPUs (AMD EPYC).", "r²SCAN single point with band energies, 3 runs (64 atoms, 18 k-points): from 12 s (bands at 7 k-points) to 26 s (bands at 36 k-points) on 16 vCPUs (AMD EPYC), summing to 55 s.", "r²SCAN+SOC single point with band energies (64 atoms, 18 k-points, with a search for the band edges over many further k-points): 58 s on 16 vCPUs (AMD EPYC).", "Together these used 37 vCPU-minutes."]}}